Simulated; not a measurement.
{"formula": "Mg5PdCu4", "space_group": "P4/mmm", "property": "plasma frequency and Fermi velocity", "method": {"name": "r²SCAN", "program": "The DFT code and BoltzTraP2 26.3.1", "known_error": "In our tests on 28 metals, its plasma frequencies missed the measured ones by 13% in the median and were mostly too high, most of all in the magnets Fe and FeSn, at 1.7 and 2.6 times the measured."}, "notes": ["BoltzTraP2 interpolated the bands from 2189 irreducible k-points. The sums over the Fermi surface are at 300 K, without spin–orbit coupling. The plasma frequency is Drude's, unscreened. All electrons are taken to have one mean free path λ, which isn't calculated. Correlations that make electrons heavier are left out."], "values": {"plasma_frequency_eV": 7.64, "rms_fermi_velocity_1e5_m_per_s": 10.7, "resistivity_times_mean_free_path_1e-16_ohm_m2": 9.31, "lowest_plasma_frequency_eV": 7.29, "highest_plasma_frequency_eV": 7.81, "resistivity_times_mean_free_path_along_best_axis_1e-16_ohm_m2": 8.66, "resistivity_times_mean_free_path_along_worst_axis_1e-16_ohm_m2": 10.9}, "structure": {"cell": {"a": 3.133, "c": 15.601}, "sites": [["Mg", "1a", 0, 0, 0], ["Mg", "2g", 0, 0, 0.199], ["Mg", "2g", 0, 0, 0.399], ["Pd", "1d", 0.5, 0.5, 0.5], ["Cu", "2h", 0.5, 0.5, 0.0993], ["Cu", "2h", 0.5, 0.5, 0.2981]], "relaxed_in": "r²SCAN", "starting_structure": "a calculated one from the Alexandria database"}, "ground_state": {"method": "r²SCAN", "program": "dft", "energy_above_hull_meV_per_atom": 52, "magnetic_order": "none"}, "notes_on_the_results": {"notes": ["The plasma frequency is 7.81 eV in the ab plane and 7.29 along c, with a root mean square of 7.64. On their own k-mesh, these sums have 0.30 states per eV and atom at the Fermi level.", "The resistivity times λ is 8.66 × 10⁻¹⁶ Ω m² in the ab plane and 10.9 along c, with a harmonic mean of 9.31."]}, "run_times": {"this_property": ["r²SCAN single point with band energies (10 atoms, 324 k-points, bands at 63 k-points): 17 s on 4 vCPUs (AMD EPYC).", "r²SCAN single point with band energies, 9 runs (10 atoms, 324 k-points): from 8 s (bands at 144 k-points) to 43 s (bands at 1,094 k-points) on 16 vCPUs, summing to 3.1 min.", "BoltzTraP2, band interpolation and Boltzmann transport, 5 runs (10 atoms, 8 bands): from 13 s (63 irreducible k-points) to 54 s (2,189 irreducible k-points) on 4 vCPUs (AMD EPYC), summing to 2.0 min.", "Together these used 59 vCPU-minutes."]}}